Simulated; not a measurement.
{"material": "amorphous SiO₂/largely crystalline HfO₂ with an oxide layer of 50% Lu and 50% Pm", "family": "dipole layers between amorphous silica and largely crystalline hafnia", "design": {"dopant": "Lu", "codopant": "Pm", "share": 50}, "added_cations_1e14_per_cm2": {"Lu": 3.63, "Pm": 3.63}, "method": "Learned potentials made this structure. NEP89 quenched the two films, and PET-MAD relaxed them, and then, with every mass set to 25 u, melted the middle of the stack at 5000 K, held it at 3200 K for 4.5 ps, cooled it to 1400 K in 9 ps and then to 100 K, and relaxed it. r²SCAN in our DFT code at 500 eV (PAW, Γ point, dipole correction) then relaxed it for up to 12 steps, towards 0.12 eV/Å. Atoms tagged 0 stayed where the potentials put them, and those tagged 2 moved as one body. The undoped stacks' and crystalline oxides' values were calculated beforehand in our DFT code, with the same PAW files. A threshold shift is the vacuum step of a blank, which is the same stack with a layer of HfO₂, less this stack's. The learned potential is poor for open 4f shells, so it melted La in place of Pm, and only the DFT relaxation tells the two apart. There Pm is trivalent, with its 4f electrons held in the core, so their levels are left out of the gap.", "check_against_measurements": "This method missed its check: for six elements, differences between mean shifts were 0.32 V off, where 0.25 was allowed and predicting no change gives 0.44. That supports a large change's direction, and not its size. The other quantities are unchecked. No measured shift was compared for Lu. No measured shift was compared for Pm.", "limits": "There is no silicon channel, gate metal or fixed charge, and the layer was put at the interface by hand. The potentials have no explicit long-range electrostatics. PET-MAD's energies favour large dipoles more than r²SCAN's do, so it probably exaggerates differences between layers. The slab's free faces can set its gap. The melt's height is fixed by an assumed volume for each oxide, which the added thickness mostly repeats.", "note": "This is one small glass. Its step scatters from glass to glass by 0.6 to 1.2 V, depending on the layer, so only the mean of many is a prediction. A state's shares are as our DFT code divides it among the atoms, and another division would give other shares.", "caution": "Some of these results are doubtful; see the notes after them.", "zero_of_the_shifts": "The blank only adds HfO₂ to HfO₂, which should shift nothing, yet its vacuum step lies 0.26 ± 0.05 V from that of the stack with no layer, for an unknown cause. So the zero of these shifts is unsure by about that much, and those from the blank were mostly more negative than the measured ones.", "threshold_shift_of_all_cells_V": {"mean": -0.48, "standard_error": 0.073, "cells": 127, "mean_from_the_stack_with_no_layer": -0.215}, "r2SCAN": {"vacuum_step_hafnia_less_silica_eV": -0.16, "slab_gap_eV": 3.828, "highest_filled_state_shares": {"O": 0.86, "Si": 0.0, "Hf": 0.03, "Lu": 0.1, "Pm": 0.0}, "lowest_empty_state_shares": {"O": 0.63, "Si": 0.2, "Hf": 0.02, "Lu": 0.01, "Pm": 0.14}, "threshold_shift_V": -0.756, "largest_force_left_eV_per_angstrom": 0.093, "dopants": {"Lu": {"effective_coordination_number": 6.08, "oxygen_bond_angstrom": 2.25, "share_of_its_oxygens_on_Si": 0.33, "share_of_its_oxygens_on_Hf": 0.71}, "Pm": {"effective_coordination_number": 4.17, "oxygen_bond_angstrom": 2.308, "share_of_its_oxygens_on_Si": 0.6, "share_of_its_oxygens_on_Hf": 0.4}}, "Si_O_Si_bridges": 42, "oxygens_on_one_Si": 12, "O_O_bonds": 0}, "structure_from_the_learned_potentials": {"cell_angstrom": [10.5, 10.5, 30.0], "elements": "O O O O O O O O O O Si O O Si O Si O Si Si Si O O Si O Si Si O O O O O O O O O Si Si Si Si O O O O Si Si Si Si O O O O O O Si O Si Si Si O Si Si O O O Si O O O O O O O O O Hf O O Hf O O O O Hf Hf O Hf Hf O O O O O O O Hf Hf Hf O O O Hf O O O O Hf O O O O O Hf Hf O O O O Hf O O O Hf Hf O O Hf Hf O O O Hf O Hf O O Hf Hf O Hf O Hf O O O O O Lu O O Pm Pm O Lu O Lu O O Lu O O O Pm Pm O", "tags": "11111101011001100110110011000111111010000000110010101101010001010100000021221212222211112112111112211221111222121222221121212211222221111121221111111111111111111111", "positions_angstrom": [[3.218, 0.137, 13.986], [5.65, 6.206, 13.429], [2.634, 8.471, 15.439], [1.465, 0.234, 10.304], [9.263, 10.004, 13.592], [0.516, 5.029, 13.298], [4.453, 9.65, 7.084], [7.941, 1.44, 12.442], [8.537, 1.467, 6.636], [9.172, 6.2, 11.687], [4.266, 6.639, 12.75], [7.376, 3.233, 5.323], [0.946, 4.693, 7.325], [2.014, 4.406, 13.201], [5.944, 0.144, 10.976], [6.876, 3.673, 9.246], [5.668, 2.308, 6.848], [6.39, 0.786, 12.454], [1.809, 4.303, 10.18], [7.638, 4.477, 6.364], [7.804, 4.475, 10.372], [6.94, 2.133, 9.717], [7.037, 1.801, 6.108], [3.736, 7.984, 9.143], [9.687, 5.995, 13.263], [10.496, 10.31, 9.832], [4.227, 7.091, 6.737], [0.634, 2.072, 6.916], [2.06, 8.692, 7.218], [5.435, 8.388, 15.237], [3.706, 8.145, 12.955], [2.918, 5.384, 9.537], [9.457, 10.242, 11.069], [0.294, 4.687, 10.571], [1.281, 9.216, 13.311], [10.15, 5.696, 7.348], [10.374, 8.977, 14.147], [1.544, 3.213, 7.654], [5.978, 0.838, 9.495], [6.539, 0.26, 5.731], [0.088, 8.867, 9.05], [5.784, 6.479, 8.713], [7.687, 3.846, 7.862], [4.573, 2.698, 7.974], [6.686, 9.431, 15.08], [4.26, 6.488, 9.592], [0.469, 8.68, 7.468], [9.09, 5.178, 6.223], [4.608, 6.427, 11.154], [5.279, 3.87, 8.888], [6.437, 10.19, 13.641], [10.352, 9.984, 6.692], [2.359, 3.786, 11.641], [9.397, 0.627, 12.43], [9.738, 0.863, 8.823], [2.799, 9.052, 13.959], [5.798, 6.813, 7.106], [9.298, 5.289, 10.359], [4.536, 1.378, 8.93], [9.944, 0.983, 7.222], [3.575, 8.362, 7.554], [6.913, 10.287, 16.427], [6.461, 5.6, 6.277], [0.211, 1.516, 12.692], [6.073, 9.755, 6.947], [2.282, 3.151, 14.154], [9.519, 5.755, 8.842], [6.605, 8.215, 6.795], [3.15, 3.108, 7.313], [6.627, 10.364, 8.363], [1.504, 2.949, 9.242], [10.481, 7.232, 6.951], [4.658, 1.32, 22.86], [10.096, 7.326, 17.133], [1.156, 8.041, 24.25], [1.153, 9.295, 22.666], [5.946, 6.46, 17.188], [6.405, 5.457, 23.149], [9.972, 2.653, 20.73], [1.158, 6.57, 22.862], [6.404, 4.082, 24.619], [8.152, 9.297, 22.667], [9.906, 5.459, 23.149], [4.658, 2.79, 24.251], [6.379, 5.184, 20.98], [1.218, 3.715, 20.504], [9.852, 1.133, 19.345], [9.902, 5.127, 21.004], [8.155, 6.573, 22.859], [9.976, 10.48, 21.008], [8.207, 2.34, 18.954], [1.159, 4.044, 22.67], [6.395, 7.909, 20.78], [4.867, 10.396, 18.927], [1.286, 8.378, 17.145], [1.09, 9.057, 20.564], [3.165, 1.248, 18.818], [2.908, 1.642, 24.677], [2.905, 4.083, 24.628], [8.084, 10.347, 19.031], [8.223, 3.832, 20.521], [9.901, 1.644, 24.677], [2.908, 6.894, 24.677], [1.133, 1.926, 18.83], [8.051, 5.152, 19.008], [2.895, 6.457, 19.447], [2.643, 10.079, 17.5], [6.405, 9.334, 24.625], [8.156, 1.325, 22.851], [4.656, 6.572, 22.858], [9.842, 7.933, 20.746], [9.903, 0.208, 23.15], [4.727, 3.77, 20.564], [6.404, 6.891, 24.676], [9.906, 6.893, 24.675], [4.662, 9.296, 22.664], [4.653, 4.045, 22.668], [2.905, 0.208, 23.149], [4.621, 7.716, 19.083], [6.458, 2.635, 20.829], [1.155, 1.32, 22.866], [4.612, 9.107, 20.564], [4.657, 8.041, 24.249], [1.295, 5.053, 19.046], [2.906, 9.334, 24.618], [8.156, 2.792, 24.246], [6.5, 1.215, 19.378], [3.011, 2.644, 20.425], [8.156, 4.049, 22.664], [6.41, 1.64, 24.674], [8.155, 8.042, 24.25], [9.904, 4.085, 24.621], [6.408, 0.205, 23.149], [7.999, 7.765, 18.814], [0.102, 9.839, 18.435], [6.422, 6.45, 19.232], [8.108, 8.966, 20.566], [4.595, 5.126, 19.052], [1.156, 2.793, 24.254], [6.392, 10.465, 21.023], [2.907, 5.455, 23.154], [9.901, 9.335, 24.622], [2.875, 6.911, 17.36], [2.942, 5.116, 21.063], [0.124, 9.507, 15.685], [3.113, 5.607, 13.295], [4.366, 8.476, 17.061], [6.024, 4.268, 15.297], [1.28, 7.685, 19.107], [4.444, 4.252, 16.873], [2.421, 1.266, 11.982], [7.933, 8.342, 15.213], [6.794, 6.494, 15.265], [8.428, 5.361, 14.049], [9.893, 6.405, 19.145], [3.143, 2.268, 16.969], [4.975, 2.497, 18.758], [8.711, 9.08, 17.206], [10.098, 7.414, 13.889], [5.409, 2.04, 12.682], [2.893, 7.919, 20.926], [6.625, 3.954, 13.222], [1.851, 1.198, 15.634], [2.796, 10.441, 20.674]]}, "structure_after_r2SCAN": {"cell_angstrom": [10.5, 10.5, 30.0], "elements": "O O O O O O O O O O Si O O Si O Si O Si Si Si O O Si O Si Si O O O O O O O O O Si Si Si Si O O O O Si Si Si Si O O O O O O Si O Si Si Si O Si Si O O O Si O O O O O O O O O Hf O O Hf O O O O Hf Hf O Hf Hf O O O O O O O Hf Hf Hf O O O Hf O O O O Hf O O O O O Hf Hf O O O O Hf O O O Hf Hf O O Hf Hf O O O Hf O Hf O O Hf Hf O Hf O Hf O O O O O Lu O O Pm Pm O Lu O Lu O O Lu O O O Pm Pm O", "tags": "11111101011001100110110011000111111010000000110010101101010001010100000021221212222211112112111112211221111222121222221121212211222221111121221111111111111111111111", "positions_angstrom": [[3.196, 0.062, 13.796], [5.699, 6.051, 13.364], [2.653, 8.439, 15.299], [1.447, 0.251, 10.316], [9.243, 9.901, 13.504], [0.57, 4.973, 13.268], [4.453, 9.65, 7.084], [7.934, 1.431, 12.446], [8.537, 1.467, 6.636], [9.218, 6.188, 11.685], [4.304, 6.506, 12.714], [7.376, 3.233, 5.323], [0.946, 4.693, 7.325], [2.043, 4.304, 13.168], [5.94, 0.146, 10.963], [6.876, 3.673, 9.246], [5.668, 2.308, 6.848], [6.38, 0.781, 12.437], [1.819, 4.297, 10.16], [7.638, 4.477, 6.364], [7.818, 4.465, 10.367], [6.947, 2.13, 9.696], [7.037, 1.801, 6.108], [3.736, 7.984, 9.143], [9.736, 5.929, 13.25], [10.495, 10.311, 9.834], [4.227, 7.091, 6.737], [0.634, 2.072, 6.916], [2.06, 8.692, 7.218], [5.474, 8.301, 15.108], [3.72, 8.011, 12.868], [2.9, 5.386, 9.495], [9.414, 10.242, 11.027], [0.306, 4.671, 10.556], [1.273, 9.109, 13.148], [10.15, 5.696, 7.348], [10.398, 8.921, 14.049], [1.544, 3.213, 7.654], [5.978, 0.838, 9.495], [6.539, 0.26, 5.731], [0.088, 8.867, 9.05], [5.784, 6.479, 8.713], [7.687, 3.846, 7.862], [4.573, 2.698, 7.974], [6.708, 9.364, 14.984], [4.255, 6.476, 9.576], [0.469, 8.68, 7.468], [9.09, 5.178, 6.223], [4.619, 6.32, 11.117], [5.279, 3.87, 8.888], [6.429, 10.132, 13.561], [10.352, 9.984, 6.692], [2.38, 3.731, 11.591], [9.366, 0.584, 12.41], [9.738, 0.863, 8.823], [2.79, 8.968, 13.797], [5.798, 6.813, 7.106], [9.311, 5.279, 10.36], [4.536, 1.378, 8.93], [9.944, 0.983, 7.222], [3.575, 8.362, 7.554], [6.914, 10.249, 16.312], [6.461, 5.6, 6.277], [0.166, 1.474, 12.706], [6.073, 9.755, 6.947], [2.25, 2.969, 14.022], [9.519, 5.755, 8.842], [6.605, 8.215, 6.795], [3.15, 3.108, 7.313], [6.627, 10.364, 8.363], [1.504, 2.949, 9.242], [10.481, 7.232, 6.951], [4.688, 1.27, 22.728], [10.126, 7.314, 16.995], [1.186, 7.992, 24.117], [1.184, 9.246, 22.534], [5.923, 6.418, 17.083], [6.435, 5.407, 23.017], [9.991, 2.607, 20.623], [1.188, 6.52, 22.73], [6.434, 4.032, 24.487], [8.182, 9.248, 22.534], [9.936, 5.409, 23.017], [4.688, 2.74, 24.119], [6.404, 5.146, 20.845], [1.25, 3.654, 20.371], [9.886, 1.107, 19.23], [9.93, 5.079, 20.862], [8.185, 6.523, 22.727], [10.012, 10.436, 20.872], [8.24, 2.311, 18.826], [1.189, 3.994, 22.537], [6.418, 7.862, 20.656], [4.887, 10.385, 18.828], [1.309, 8.345, 17.019], [1.122, 9.015, 20.452], [3.201, 1.231, 18.692], [2.938, 1.592, 24.545], [2.935, 4.033, 24.496], [8.119, 10.316, 18.904], [8.257, 3.793, 20.393], [9.931, 1.594, 24.544], [2.938, 6.844, 24.545], [1.173, 1.914, 18.77], [8.068, 5.115, 18.878], [2.91, 6.413, 19.322], [2.69, 10.083, 17.324], [6.435, 9.284, 24.493], [8.186, 1.275, 22.719], [4.686, 6.522, 22.726], [9.858, 7.896, 20.597], [9.933, 0.158, 23.018], [4.765, 3.738, 20.453], [6.434, 6.841, 24.544], [9.936, 6.843, 24.543], [4.692, 9.247, 22.532], [4.683, 3.995, 22.536], [2.935, 0.158, 23.017], [4.636, 7.683, 18.965], [6.485, 2.588, 20.707], [1.185, 1.27, 22.734], [4.63, 9.066, 20.438], [4.687, 7.992, 24.117], [1.313, 5.013, 18.925], [2.936, 9.285, 24.486], [8.186, 2.742, 24.113], [6.537, 1.175, 19.261], [3.077, 2.596, 20.3], [8.186, 4.0, 22.531], [6.44, 1.591, 24.542], [8.185, 7.992, 24.118], [9.934, 4.035, 24.489], [6.438, 0.155, 23.017], [8.009, 7.734, 18.67], [0.127, 9.835, 18.262], [6.443, 6.417, 19.117], [8.127, 8.925, 20.442], [4.614, 5.091, 18.93], [1.186, 2.743, 24.122], [6.434, 10.413, 20.892], [2.937, 5.405, 23.022], [9.931, 9.285, 24.49], [2.877, 6.884, 17.242], [2.97, 5.065, 20.928], [0.192, 9.528, 15.551], [3.168, 5.473, 13.299], [4.389, 8.386, 16.924], [6.134, 4.169, 15.299], [1.307, 7.668, 18.977], [4.582, 4.087, 16.877], [2.304, 1.305, 12.016], [7.961, 8.287, 15.132], [6.831, 6.422, 15.205], [8.481, 5.259, 14.006], [9.919, 6.363, 19.012], [3.14, 2.282, 16.875], [5.041, 2.484, 18.596], [8.744, 9.07, 17.11], [10.139, 7.341, 13.894], [5.435, 2.051, 12.69], [2.92, 7.864, 20.81], [6.694, 3.866, 13.264], [1.972, 1.046, 15.558], [2.804, 10.388, 20.521]]}, "notes_on_the_results": {"known_limit": "Where our DFT code holds a lanthanide's 4f shell in the core, it uses pslibrary's PAW files with an added f projector. That projector was set by agreement with VASP, so a repeat in VASP isn't wholly independent. "}, "run_times": ["melt and quench of 2 cells with the learned potential PET-MAD, 64 runs (164 atoms): 2,799 to 5,466 s each on 4 vCPUs (AMD EPYC, Intel Xeon).", "r²SCAN relaxation in our DFT code, 128 runs (164 atoms): 192 to 1,588 s each on 16 vCPUs (AMD EPYC, Intel Xeon).", "HSE06 single point in our DFT code, 4 runs (164 atoms): 889 to 1,066 s each on 16 vCPUs (Intel Xeon)."]}